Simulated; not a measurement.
{"formula": "ZrCo6Ga6", "space_group": "Immm", "property": "plasma frequency and Fermi velocity", "method": {"name": "r²SCAN", "program": "The DFT code and BoltzTraP2 26.3.1", "known_error": "In our tests on 28 metals, its plasma frequencies missed the measured ones by 13% in the median and were mostly too high, most of all in the magnets Fe and FeSn, at 1.7 and 2.6 times the measured."}, "notes": ["BoltzTraP2 interpolated the bands from 13392 irreducible k-points. The sums over the Fermi surface are at 300 K, without spin–orbit coupling. The plasma frequency is Drude's, unscreened. All electrons are taken to have one mean free path λ, which isn't calculated. Correlations that make electrons heavier are left out.", "These are the figures of the magnetic order that is given, and can change much with that order.", "The remaining notes are on the crystal's structure and ground state.", "r²SCAN can give a metal moments that are too large, or that the real one lacks, and can choose the wrong order."], "caution": "Some of these results are doubtful; see the notes after them.", "values": {"plasma_frequency_eV": 1.26, "rms_fermi_velocity_1e5_m_per_s": 1.94, "resistivity_times_mean_free_path_1e-16_ohm_m2": 66.0, "lowest_plasma_frequency_eV": 0.92, "highest_plasma_frequency_eV": 1.64, "resistivity_times_mean_free_path_along_best_axis_1e-16_ohm_m2": 39.7, "resistivity_times_mean_free_path_along_worst_axis_1e-16_ohm_m2": 114}, "structure": {"cell": {"a": 4.936, "b": 8.322, "c": 8.453}, "sites": [["Zr", "2a", 0, 0, 0], ["Co", "4h", 0, 0.2614, 0.5], ["Co", "8k", 0.25, 0.25, 0.25], ["Ga", "4g", 0, 0.3401, 0], ["Ga", "4i", 0, 0, 0.3443], ["Ga", "4j", 0.5, 0, 0.1844]], "relaxed_in": "r²SCAN", "starting_structure": "a calculated one from the Alexandria database"}, "ground_state": {"method": "r²SCAN", "program": "dft", "energy_above_hull_meV_per_atom": 0, "magnetic_order": "antiferromagnetic"}, "notes_on_the_results": {"notes": ["The plasma frequency is 1.64 eV along b, 1.12 along c and 0.92 along a, with a root mean square of 1.26. On their own k-mesh, these sums have 0.22 states per eV and atom at the Fermi level.", "The resistivity times λ is 39.7 × 10⁻¹⁶ Ω m² along b, 86.9 along c and 114 along a, with a harmonic mean of 66.0.", "In this method it has few carriers, whose number rests on a slight overlap of the bands, so these figures are only rough."]}, "run_times": {"this_property": ["r²SCAN single point with band energies, 84 runs (26 atoms, 250 k-points, spin-polarised): from 80 s (bands at 52 k-points) to 4.2 min (bands at 304 k-points) on 16 vCPUs (AMD EPYC), summing to 4.2 h.", "BoltzTraP2, band interpolation and Boltzmann transport, 5 runs (26 atoms): from 4 s (26 bands, 52 irreducible k-points) to 26 s (28 bands, 1,840 irreducible k-points) on 4 vCPUs (AMD EPYC), summing to 48 s.", "BoltzTraP2, band interpolation and Boltzmann transport, 2 runs (26 atoms, 28 bands): 2.1 min (4,914 irreducible k-points) and 12 min (13,392 irreducible k-points) on 32 vCPUs (AMD EPYC).", "Together these used 75 vCPU-hours."]}}